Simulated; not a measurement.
{"series": "Loss of acac from M(acac)(C4H6) as a radical, in the gas", "what_changes": "the central atom, M", "about": "These values are gathered from the members' own records, and the series may have further members that aren't given here. A pair of members is compared in the methods that have both. The methods disagree on it if two put it in opposite orders, each by more than any stated margin, and it's otherwise too close to tell if one is within that margin. Signs are counted likewise. A percentage is null where the mean size is within the margin. Agreement between methods doesn't show that they're right.", "quantities": [{"quantity": "the reaction's enthalpy at 298 K, in kJ/mol", "methods_and_checks": ["Single points, in Gaussian bases, on PBE0-D3(BJ) structures, with shared vibrational and spin–orbit terms. CCSD(T) is in a triple-zeta basis, with MP2's correction to quadruple zeta. A member may never have been made. The check that follows covers only the members that are marked as within it. On 30 measured transition metals' bond enthalpies (nearly all to F, Cl or methyl, and none of them to Zr or Hf), ωB97M-V is off by a mean of 18 kJ/mol (4.8%), and passes the marks that were set beforehand."], "members": [{"member": "Co(acac)(C4H6)", "note": "In ωB97M-V, Co(acac)(C4H6) is a mixture of spins (⟨S²⟩ is 2.16, against 2.00 for a pure triplet), and its energy isn't corrected for that. The methods disagree on the spin of Co(acac)(C4H6): the singlet is lower in ωB97M(2). Every value is for the triplet. The methods disagree on the spin of Co(C4H6): the broken-symmetry doublet (a mixture of spins, with ⟨S²⟩ = 1.08 in ωB97M-V) is lower in ωB97M(2). Every value is for the quartet. CCSD(T) is unsure for Co(C4H6), whose T1 diagnostic is 0.067. ", "ωB97M-V": 431.4, "PBE0-D3(BJ)": 414.7, "r²SCAN-D4": 436.9, "ωB97M(2)": 456.1, "CCSD(T)": 451.7}, {"member": "Rh(acac)(C4H6)", "note": "ωB97M-V's reaction energy is 31 kJ/mol below CCSD(T)'s 460 (both electronic), so the main value is unsure.", "ωB97M-V": 414.2, "PBE0-D3(BJ)": 418.9, "r²SCAN-D4": 442.8, "ωB97M(2)": 452.9, "CCSD(T)": 445.1}, {"member": "Ir(acac)(C4H6)", "ωB97M-V": 500.0, "PBE0-D3(BJ)": 493.3, "r²SCAN-D4": 494.7, "ωB97M(2)": 521.3, "CCSD(T)": 501.2}], "agreement": {"margin": 4.0, "all methods": {"on_each_member's_sign": {"agree": 3, "disagree": 0}, "on_each_pair's_order": {"agree": 2, "disagree": 1}}, "PBE0-D3(BJ) against ωB97M-V": {"on_each_member's_sign": {"agree": 3, "disagree": 0}, "on_each_pair's_order": {"agree": 2, "disagree": 1}, "mean_difference": -6.23, "mean_absolute_difference_as_percent_of_the_mean_size": 2.1, "mean_absolute_difference_in_changes_between_members_as_percent_of_their_mean_size": 24.9}, "r²SCAN-D4 against ωB97M-V": {"on_each_member's_sign": {"agree": 3, "disagree": 0}, "on_each_pair's_order": {"agree": 2, "disagree": 1}, "mean_difference": 9.6, "mean_absolute_difference_as_percent_of_the_mean_size": 2.9, "mean_absolute_difference_in_changes_between_members_as_percent_of_their_mean_size": 39.5}, "ωB97M(2) against ωB97M-V": {"on_each_member's_sign": {"agree": 3, "disagree": 0}, "on_each_pair's_order": {"agree": 2, "disagree": 0, "too_close_to_tell": 1}, "mean_difference": 28.2, "mean_absolute_difference_as_percent_of_the_mean_size": 6.3, "mean_absolute_difference_in_changes_between_members_as_percent_of_their_mean_size": 20.3}, "CCSD(T) against ωB97M-V": {"on_each_member's_sign": {"agree": 3, "disagree": 0}, "on_each_pair's_order": {"agree": 3, "disagree": 0}, "mean_difference": 17.5, "mean_absolute_difference_as_percent_of_the_mean_size": 3.9, "mean_absolute_difference_in_changes_between_members_as_percent_of_their_mean_size": 34.6}}}]}